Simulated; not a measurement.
{"formula": "CmAtO5", "space_group": "C2/c", "property": "electric field gradients and quadrupole couplings", "method": {"name": "r²SCAN", "program": "dft", "known_error": "In our tests on 74 crystals, none a known magnet or with a U, 83 quadrupole couplings lay typically 10% from the measured ones, but small ones can be far off, and in four salts with nearly degenerate d orbitals Fe's Mössbauer splittings were mostly 1.6 to 3 times too large."}, "notes": ["The gradients are for atoms at rest. Vzz is the tensor's principal value of largest size. A coupling is the size of eQVzz/h, for the isotope's tabulated quadrupole moment Q (Stone, IAEA, INDC(NDS)-0833, 2021). A site's number counts its element's sites in the structure's order.", "Spin–orbit coupling is left out, which can move the gradients at and beside Cm and At. In our tests it moved some heavy elements' by next to nothing, and Bi's in Bi₂Se₃ by over half.", "We haven't compared a gradient at At with measurement, so the known error doesn't cover it.", "The gradients are those of the magnetic state, whose order, uneven filling of the orbitals or slight distortion can give a site a gradient or an asymmetry that the structure's symmetry forbids. Where it makes a site's atoms differ, the largest is given. An NQR line leaves out the hyperfine field of that order, which would split it.", "The remaining notes are on the crystal's structure and ground state.", "Nearly all the compounds of At and Cm from which the hull is built are copies of like elements' compounds, so a missing competing phase is likelier than usual.", "Spin–orbit coupling, left out unless a result names it, is strong in At. In our r²SCAN tests it raised four astatides' formation energies by 0.2 eV per At atom, lowered KAtF₄'s by as much, and narrowed the astatides' gaps by up to 0.9 eV.", "A partly filled 5f shell has several states in r²SCAN, and a calculation can end in one that is up to 0.1 eV per atom above the lowest, with another gap and another ranking of the magnetic orders.", "The ground state's moments on curium are the spins alone, without the orbital moments that spin–orbit coupling brings. The real moments on curium, and their order, may be quite different, or they may vanish.", "r²SCAN can choose the wrong magnetic order in a metal."], "caution": "Some of these results are doubtful; see the notes after them.", "values": {"sites": {"Cm": {"Vzz_1e21_V_per_m2": null}, "At": {"Vzz_1e21_V_per_m2": 45.0, "asymmetry": 0.27}, "O1": {"Vzz_1e21_V_per_m2": 13.6, "asymmetry": 0.72, "Vzz_axis": "along c", "isotope": "17O", "quadrupole_coupling_size_MHz": 8.44, "highest_NQR_line_MHz": 2.34}, "O2": {"Vzz_1e21_V_per_m2": 14.8, "asymmetry": 0.42, "Vzz_axis": "along b (towards a neighbouring At)", "isotope": "17O", "quadrupole_coupling_size_MHz": 9.14, "highest_NQR_line_MHz": 2.66}, "O3": {"Vzz_1e21_V_per_m2": 17.4, "asymmetry": 0.06, "Vzz_axis": "along its bonds to At and Cm", "isotope": "17O", "quadrupole_coupling_size_MHz": 10.8, "highest_NQR_line_MHz": 3.24}}}, "structure": {"cell": {"a": 9.184, "b": 6.638, "c": 7.965, "beta": 115.75}, "sites": [["Cm", "4e", 0, 0.463, 0.25], ["At", "4a", 0, 0, 0], ["O", "4e", 0, 0.0889, 0.25], ["O", "8f", 0.0075, 0.3001, 0.9709], ["O", "8f", 0.237, 0.0126, 0.6211]], "relaxed_in": "r²SCAN", "starting_structure": "a guess, made by putting other elements into another crystal's structure, with its cell estimated from like compounds, by learned potentials and a fit to DFT's volumes"}, "ground_state": {"method": "r²SCAN", "program": "dft", "energy_above_hull_meV_per_atom": 140, "magnetic_order": "antiferromagnetic"}, "notes_on_the_results": {"notes": ["In 10²¹ V/m², Vzz comes out as −9.66 (asymmetry 0.73) at Cm. That isn't given as a value, since the f shell may be partly filled, and this calculation can't be relied on for which of its orbitals are filled.", "By Löwdin's projections, O1's p orbital along the axis of Vzz holds 1.44 electrons, and the two across it 1.80 each on average; O2's p orbital along the axis of Vzz holds 1.39 electrons, and the two across it 1.78 each on average; O3's p orbital along the axis of Vzz holds 1.34 electrons, and the two across it 1.80 each on average. These counts move charge from anions to cations, so they compare only between sites with like neighbours, and to about 0.03 electron. In our tests such counts followed large changes of a gradient, but not always those of about 10%.", "At At, a coarser mesh of k-points may change the gradient by up to a quarter, or by 0.04 × 10²¹ V/m² where it is small.", "The remaining notes are on the crystal's structure and ground state.", "One compound that might be among its lowest competing phases, CmAt₃O₉ (structure by analogy, space group P2_1/c, with 52 atoms in its primitive cell), went uncalculated, so the energy above the hull may be too low.", "r²SCAN puts the filled 5f levels of curium too high and the empty ones too low, which can close a gap. Such salts are usually insulators, so the real crystal may well have a gap.", "Spin–orbit coupling takes the ground state's density of states at the Fermi level from 0.04 to 0.00 per eV per atom."]}, "run_times": {"this_property": ["r²SCAN single point with electric field gradients, 2 runs (28 atoms, spin-polarised): 99 s (144 k-points) and 2.0 min (252 k-points) on 16 vCPUs (Intel Xeon).", "r²SCAN single point (28 atoms, 216 k-points, spin-polarised): 3.0 min on 16 vCPUs (Intel Xeon).", "Together these used 1.8 vCPU-hours."]}}